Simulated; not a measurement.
{"formula": "TiMo5Si2", "space_group": "P-4m2", "property": "surface energy and work function", "of": {"face": "(0 0 1)", "termination": "half a plane of Ti, with Mo2Si at 1.21 Å beneath it as cut"}, "method": {"name": "r²SCAN on a slab", "program": "dft", "known_error": "In our r²SCAN tests, work functions were 0.2 eV too low on average and up to 0.7 (37 faces of 16 crystals), and five elements' mean surface energies within 21% of measurement; compounds' are untested."}, "notes": ["The surface stress is rough: in our test on one face of a metal, it went from 0.8 to 1.9 N/m with the mesh and the thickness.", "The cut leaves half of one plane on each side, and a face that ends in a whole plane can have very different values.", "The cut breaks 20.7 Ti–Mo (2.42 to 3.00 Å), 16.6 Mo–Mo (2.99 Å), 16.6 Mo–Si (2.70 Å) and 8.3 Ti–Si (2.73 Å) bonds per nm², for the two new faces together.", "The slab is bare and stoichiometric. A learned potential (PET-OMat) chose its cut and starting positions, from which r²SCAN relaxed it. A reconstruction may have been missed, and no other thickness was tried."], "values": {"surface_energy_J_per_m2": 2.76, "work_function_eV": 3.93, "tensile_surface_stress_averaged_over_directions_N_per_m": 2.8, "outer_atoms_move_out_from_slab_middle_A": {"Ti": -0.06}}, "structure": {"cell": {"a": 4.909, "c": 4.836}, "sites": [["Ti", "1a", 0, 0, 0], ["Mo", "1d", 0, 0, 0.5], ["Mo", "4k", 0.2506, 0.5, 0.2516], ["Si", "2g", 0, 0.5, 0.7542]], "relaxed_in": "r²SCAN", "starting_structure": "a guess, made by putting other elements into another crystal's structure, and relaxing or resizing it with learned potentials", "slab": {"atoms": 48, "thickness_A": 14.5, "surface_cell": {"a": 6.94, "b": 6.94, "gamma": 90.0}}}, "ground_state": {"method": "r²SCAN", "program": "dft", "energy_above_hull_meV_per_atom": 0, "magnetic_order": "none"}, "notes_on_the_results": {"notes": ["Another cut of this face gives 2.72 J/m², as the mean of its two sides."]}, "run_times": {"this_property": ["The learned potential PET-OMat, first guess at the structure, which DFT may not use (8 atoms): 9 s on 4 vCPUs (AMD EPYC).", "The learned potential PET-OMat, screening and relaxations of candidate slabs, 3 runs (at most 112 atoms): from 45 s (1 face) to 3.6 min (12 faces) on 16 vCPUs, summing to 5.2 min.", "r²SCAN relaxation in a fixed cell, 6 runs (cell with vacuum): from 28 s (24 atoms, 64 k-points, 5 steps) to 80 s (48 atoms, 36 k-points, 6 steps) on 16 vCPUs, summing to 4.9 min.", "r²SCAN single point, 8 runs: from 14 s (16 atoms, 896 k-points) to 2.2 min (48 atoms, 64 k-points, cell with vacuum) on 16 vCPUs, summing to 7.0 min.", "r²SCAN single point, 3 runs (8 atoms): from 42 s (1,694 k-points) to 73 s (1,848 k-points) on 4 vCPUs, summing to 3.0 min.", "Together these used 4.8 vCPU-hours.", "These runs were for 6 cuts of its faces together."]}}